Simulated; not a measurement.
{"material": "Pmmn Cu₃Ge(001) on Fm-3m LaS(100)", "family": "joints between two conductors", "design": {"substrate": "LaS", "film": "Cu3Ge", "fit": 1}, "method": "One abrupt interface between two stoichiometric slabs in vacuum, at 0 K, with the film strained to the substrate. Indices are on the axes of each space group's standard setting. Each crystal was relaxed beforehand in r²SCAN+rVV10 in VASP. The learned potential PET-MAD ranked its faces and endings, and with D3 chose the arrangement, and but for magnetic metals and some other magnets set the film's thinning and inner displacements and each slab's far face, which DFT holds as they are. r²SCAN+rVV10 in our DFT code (PAW, 480 eV, dipole correction) relaxed up to 6 Å on each side of the interface, and the same atoms of each slab alone, for up to three pairs of endings. The values are those of the pair with the highest work of separation less the cost of its two cuts, which is the potential's less what the bare slabs gain in DFT.", "check_against_measurements": {"summary": "The works were compared with published values for 30 pairs. The 6 pairs of solid elements, whose values rest on estimated surface energies, were 0.27 J/m² off (root mean square), but the 24 of a metal on a carbide, nitride or boride, mostly measured as liquid drops and then raised by 28% (the median by which the solid metals' calculated surface energies exceed their liquids' measured surface tensions), were 1.3 J/m² too high on average, and their differences hardly beat predicting none (1.15 against 1.26 J/m²). The work functions of 41 faces, nearly all of elements, were 0.31 eV off, and 0.11 eV too low on average. Works between other compounds, and the distance, are unchecked. About a fifth of the library was added after this comparison: most of its magnets, ordered alloys and semimetals, every crystal of over 24 atoms, and those with Pr, Nd or a noble gas.", "properties": {"work of separation": {"bar": "missed, with an error in a change of 1.18 J/m², against a bar of 0.45 and 1.44 for predicting no change", "least_change_taken_as_resolved": "1.45 J/m²"}, "contact potential": {"bar": "missed, with an error in a change of 0.41 eV, against a bar of 0.30 and 0.82 for predicting no change", "least_change_taken_as_resolved": "0.45 eV"}}}, "warnings": ["Nothing tests how far the two crystals would react in time, or whether this interface could be grown. Other faces, endings or oxygen contents can give very different values."], "substrate": {"formula": "LaS", "space_group": "Fm-3m", "lattice_lengths_A": [5.866, 5.866, 5.866], "face": "(100)", "cells_in_the_ending": 1, "outer_planes_before_relaxing": "LaS, LaS at 2.9 Å", "on_the_relaxed_bare_face": "each element's outermost atom lies at a depth of 0.0 Å for S and 0.3 Å for La", "bare_work_function_eV": 2.02}, "film": {"formula": "Cu3Ge", "space_group": "Pmmn", "lattice_lengths_A": [4.158, 5.218, 4.519], "face": "(001)", "cells_in_the_ending": 1, "outer_planes_before_relaxing": "CuGe, Cu₂ at 0.8 Å, Cu₂ at 2.3 Å, CuGe at 3.0 Å", "on_the_relaxed_bare_face": "each element's outermost atom lies at a depth of 0.0 Å for Ge and 0.1 Å for Cu", "note": "The lattice lengths are the unstrained crystal's, and the bare levels the strained film's.", "bare_work_function_eV": 4.69}, "fit": "4 cells of Cu₃Ge(001) on 5 of LaS(100), with [100] along [011], in 86.0 Å² and 136 atoms; the film is strained by −0.2% and −0.6% in the plane and +0.7% along its normal", "values": {"work_of_separation_J_per_m2": 1.81, "shortest_distance_across_A": 2.57, "contact_potential_eV": 2.67}, "standard_errors": {"work_of_separation_J_per_m2": 0.01, "contact_potential_eV": 0.05, "shortest_distance_across_A": 0.1}, "definitions": {"work_of_separation_J_per_m2": "The energy to part the interface into two relaxed slabs, with the film still strained.", "shortest_distance_across_A": "The shortest distance between an atom of the substrate and one of the film.", "contact_potential_eV": "The film's work function less the substrate's, on the bare faces that join.", "standard_errors": "Rough allowances for tied endings, a field in a slab, charge in r²SCAN's bands or a semimetal's gap on the k-mesh. They aren't statistical, and leave out the method's own error."}, "search": ["the learned potential PET-MAD, with D3's dispersion, relaxed 32 placings of 2 pairs of endings, and has a work of separation of 1.86 J/m² for this one", "LaS ends, before relaxing and in one cell of its face, in LaS, LaS at 2.9 Å", "Cu₃Ge ends, before relaxing and in one cell of its face, in CuGe, Cu₂ at 0.8 Å, Cu₂ at 2.3 Å, CuGe at 3.0 Å"], "other_endings": ["in the same DFT with Cu₃Ge ending in Cu₂, CuGe at 0.8 Å, CuGe at 2.3 Å, which ranks 0.11 J/m² behind: contact potential +2.56 eV and work of separation 1.79 J/m², with a bare work function of 4.58 eV for Cu₃Ge and Cu–S nearest across (its joined cell's furthest atom, of Cu, moved 0.31 Å)", "another pair of endings ties with the first, in this ranking or in the potential's alone, so its values could have come first"], "bonding": "shortest distance across 2.57 Å (Cu–S, the film's atom first); contacts within 1.17 times their covalent radii and 0.7 Å of both atoms' shortest: Cu–S 2.3 per nm² at 2.57–2.58 Å, Cu–La 16.3 per nm² at 3.07–3.59 Å, Ge–La 7.0 per nm² at 3.10–3.25 Å", "structure": {"cell_A": [[4.148, 0.0, 0.0], [0.0, 20.738, 0.0], [0.0, 0.0, 38.4]], "symbols": "La S La S La S La S La S La S La S La S La S La S La S La S La S La S La S La S La S La S La S La S Cu Ge Cu Cu Cu Cu Ge Cu Cu Ge Cu Cu Cu Cu Ge Cu Cu Ge Cu Cu Cu Cu Ge Cu Cu Ge Cu Cu Cu Cu Ge Cu Cu Ge Cu Cu Cu Cu Ge Cu Cu Ge Cu Cu Cu Cu Ge Cu Cu Ge Cu Cu Cu Cu Ge Cu Cu Ge Cu Cu Cu Cu Ge Cu Cu Ge Cu Cu Cu Cu Ge Cu Cu Ge Cu Cu Cu Cu Ge Cu Cu Ge Cu Cu Cu Cu Ge Cu Cu Ge Cu Cu Cu Cu Ge Cu", "substrate_atoms": 40, "positions_from_the_learned_potential_A": [[2.07, 2.08, 7.71], [4.15, 0.01, 7.46], [4.15, 0.0, 10.51], [2.07, 2.08, 10.52], [2.08, 2.08, 13.38], [0.0, 0.0, 13.55], [4.15, 0.13, 16.79], [2.07, 2.2, 16.17], [2.07, 6.23, 7.71], [4.15, 4.15, 7.46], [4.15, 4.15, 10.51], [2.07, 6.23, 10.52], [2.08, 6.22, 13.36], [4.15, 4.16, 13.52], [4.14, 4.19, 16.78], [2.07, 6.22, 16.15], [2.07, 10.38, 7.71], [4.15, 8.3, 7.46], [4.15, 8.3, 10.51], [2.07, 10.37, 10.52], [2.08, 10.36, 13.38], [0.0, 8.29, 13.52], [4.15, 8.25, 16.78], [2.07, 10.24, 16.17], [2.07, 14.52, 7.71], [4.15, 12.45, 7.46], [4.15, 12.45, 10.51], [2.07, 14.52, 10.52], [2.08, 14.52, 13.45], [0.0, 12.44, 13.55], [0.0, 12.31, 16.79], [2.07, 14.41, 16.37], [2.07, 18.67, 7.71], [4.15, 16.6, 7.46], [4.15, 16.59, 10.51], [2.07, 18.67, 10.52], [2.08, 18.67, 13.45], [0.0, 16.59, 13.6], [4.15, 16.59, 16.86], [2.07, 18.77, 16.37], [0.01, 16.61, 30.84], [0.01, 19.2, 30.94], [2.08, 17.92, 30.24], [2.08, 15.29, 30.24], [0.01, 17.92, 28.7], [0.01, 15.29, 28.69], [2.08, 16.61, 28.02], [2.08, 19.2, 27.98], [0.01, 16.61, 26.5], [0.01, 19.2, 26.43], [2.08, 17.91, 25.74], [2.08, 15.3, 25.74], [0.01, 17.9, 24.26], [0.01, 15.32, 24.26], [2.08, 16.6, 23.56], [2.08, 19.19, 23.5], [0.0, 16.61, 22.01], [0.01, 19.19, 22.02], [2.08, 17.91, 21.26], [2.08, 15.31, 21.26], [0.01, 17.92, 19.74], [0.01, 15.29, 19.75], [2.08, 16.61, 19.15], [2.08, 19.17, 18.89], [0.01, 11.42, 30.84], [0.01, 14.01, 30.94], [2.08, 12.74, 30.24], [2.08, 10.11, 30.24], [0.01, 12.74, 28.7], [0.01, 10.11, 28.69], [2.08, 11.42, 28.02], [2.08, 14.02, 27.98], [0.01, 11.42, 26.5], [0.01, 14.01, 26.43], [2.08, 12.72, 25.74], [2.08, 10.12, 25.74], [0.01, 12.71, 24.26], [0.01, 10.13, 24.26], [2.08, 11.42, 23.56], [2.08, 14.02, 23.5], [0.01, 11.43, 22.01], [0.01, 14.03, 22.02], [2.08, 12.75, 21.28], [2.08, 10.17, 21.26], [0.0, 12.76, 19.81], [0.0, 10.15, 19.62], [2.08, 11.48, 19.1], [2.08, 14.04, 18.9], [0.01, 6.24, 30.84], [0.01, 8.83, 30.94], [2.08, 7.55, 30.24], [2.08, 4.92, 30.24], [0.01, 7.55, 28.7], [0.01, 4.92, 28.69], [2.08, 6.24, 28.02], [2.08, 8.83, 27.98], [0.01, 6.24, 26.5], [0.01, 8.83, 26.43], [2.08, 7.54, 25.74], [2.08, 4.93, 25.74], [0.01, 7.53, 24.26], [0.01, 4.95, 24.26], [2.08, 6.24, 23.6], [2.08, 8.85, 23.5], [0.0, 6.24, 22.05], [0.01, 8.86, 21.94], [2.08, 7.51, 21.36], [2.08, 4.96, 21.36], [0.0, 7.52, 19.78], [0.0, 4.96, 19.79], [2.08, 6.24, 19.1], [2.08, 8.79, 19.15], [0.01, 1.05, 30.84], [0.01, 3.64, 30.94], [2.08, 2.37, 30.24], [2.08, 20.48, 30.24], [0.01, 2.37, 28.7], [0.01, 20.48, 28.69], [2.08, 1.05, 28.02], [2.08, 3.65, 27.98], [0.01, 1.05, 26.5], [0.01, 3.64, 26.43], [2.08, 2.35, 25.74], [2.08, 20.49, 25.74], [0.01, 2.34, 24.26], [0.01, 20.5, 24.26], [2.08, 1.05, 23.56], [2.08, 3.62, 23.5], [0.01, 1.05, 22.01], [0.01, 3.62, 21.94], [2.08, 2.31, 21.27], [2.08, 20.47, 21.28], [0.0, 2.33, 19.62], [0.01, 20.45, 19.81], [2.08, 1.0, 19.1], [2.08, 3.68, 19.15]], "relaxed_positions_A": [[2.07, 2.08, 7.71], [4.15, 0.01, 7.46], [4.15, 0.0, 10.51], [2.07, 2.08, 10.52], [2.07, 2.09, 13.36], [0.0, 0.01, 13.56], [4.15, 0.13, 16.76], [2.08, 2.2, 16.16], [2.07, 6.23, 7.71], [4.15, 4.15, 7.46], [4.15, 4.15, 10.51], [2.07, 6.23, 10.52], [2.07, 6.22, 13.34], [4.15, 4.16, 13.54], [4.15, 4.2, 16.73], [2.08, 6.22, 16.16], [2.07, 10.38, 7.71], [4.15, 8.3, 7.46], [4.15, 8.3, 10.51], [2.07, 10.37, 10.52], [2.07, 10.36, 13.36], [0.0, 8.29, 13.54], [4.15, 8.24, 16.72], [2.08, 10.25, 16.16], [2.07, 14.52, 7.71], [4.15, 12.45, 7.46], [4.15, 12.45, 10.51], [2.07, 14.52, 10.52], [2.07, 14.51, 13.43], [0.0, 12.44, 13.57], [0.0, 12.32, 16.76], [2.08, 14.41, 16.33], [2.07, 18.67, 7.71], [4.15, 16.6, 7.46], [4.15, 16.59, 10.51], [2.07, 18.67, 10.52], [2.07, 18.68, 13.43], [0.0, 16.59, 13.6], [4.15, 16.59, 16.85], [2.08, 18.78, 16.33], [0.0, 16.6, 30.88], [0.0, 19.2, 30.98], [2.08, 17.92, 30.28], [2.08, 15.29, 30.28], [0.0, 17.92, 28.74], [0.01, 15.29, 28.73], [2.08, 16.61, 28.06], [2.08, 19.2, 28.02], [0.01, 16.6, 26.54], [0.01, 19.2, 26.47], [2.08, 17.91, 25.79], [2.08, 15.3, 25.78], [0.01, 17.89, 24.3], [0.01, 15.31, 24.3], [2.08, 16.6, 23.57], [2.08, 19.19, 23.53], [0.01, 16.6, 22.0], [0.01, 19.18, 22.03], [2.08, 17.91, 21.25], [2.08, 15.29, 21.25], [0.0, 17.92, 19.73], [0.0, 15.28, 19.74], [2.08, 16.6, 19.15], [2.08, 19.16, 18.88], [0.0, 11.42, 30.88], [0.0, 14.01, 30.98], [2.08, 12.74, 30.28], [2.08, 10.1, 30.28], [0.0, 12.74, 28.74], [0.01, 10.11, 28.73], [2.08, 11.42, 28.06], [2.08, 14.01, 28.02], [0.01, 11.42, 26.54], [0.01, 14.01, 26.47], [2.08, 12.72, 25.79], [2.08, 10.12, 25.78], [0.01, 12.71, 24.3], [0.01, 10.13, 24.3], [2.08, 11.42, 23.58], [2.08, 14.02, 23.53], [0.01, 11.43, 22.01], [0.01, 14.03, 22.03], [2.08, 12.76, 21.29], [2.08, 10.17, 21.27], [0.0, 12.78, 19.8], [0.0, 10.16, 19.61], [2.08, 11.47, 19.11], [2.08, 14.04, 18.88], [0.0, 6.23, 30.88], [0.0, 8.83, 30.98], [2.08, 7.55, 30.28], [2.08, 4.92, 30.28], [0.0, 7.55, 28.74], [0.01, 4.92, 28.73], [2.08, 6.24, 28.06], [2.08, 8.83, 28.02], [0.01, 6.23, 26.54], [0.01, 8.83, 26.47], [2.08, 7.54, 25.79], [2.08, 4.93, 25.78], [0.01, 7.52, 24.3], [0.01, 4.94, 24.3], [2.08, 6.23, 23.61], [2.08, 8.85, 23.55], [0.01, 6.23, 22.04], [0.01, 8.86, 21.94], [2.08, 7.52, 21.38], [2.08, 4.95, 21.38], [0.0, 7.51, 19.75], [0.0, 4.96, 19.74], [2.08, 6.23, 19.11], [2.08, 8.8, 19.17], [0.0, 1.05, 30.88], [0.0, 3.64, 30.98], [2.08, 2.37, 30.28], [2.08, 20.47, 30.28], [0.0, 2.37, 28.74], [0.01, 20.48, 28.73], [2.08, 1.05, 28.06], [2.08, 3.65, 28.02], [0.01, 1.05, 26.54], [0.01, 3.64, 26.47], [2.08, 2.35, 25.79], [2.08, 20.49, 25.78], [0.01, 2.34, 24.3], [0.01, 20.5, 24.3], [2.08, 1.05, 23.58], [2.08, 3.62, 23.55], [0.01, 1.04, 22.01], [0.01, 3.61, 21.94], [2.08, 2.3, 21.28], [2.08, 20.45, 21.29], [0.0, 2.31, 19.61], [0.0, 20.43, 19.8], [2.08, 1.0, 19.11], [2.08, 3.67, 19.18]], "largest_force_eV_per_A": 0.01}, "run_times": ["structure search with the learned potential PET-MAD and D3 (136 atoms): 182 s on 16 vCPUs (AMD EPYC).", "r²SCAN+rVV10 relaxation of a slab in our DFT code, 5 runs (40 to 136 atoms): 48 to 1,040 s each on 16 vCPUs (AMD EPYC, Intel Xeon).", "r²SCAN+rVV10 single point of a slab in our DFT code, 5 runs (40 to 136 atoms): 36 to 562 s each on 16 vCPUs (AMD EPYC)."]}